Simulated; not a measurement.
{"formula": "SrRh5Sb3", "space_group": "Cmcm", "property": "electric field gradients and quadrupole couplings", "method": {"name": "r²SCAN", "program": "dft", "known_error": "In our tests on 74 crystals, 83 quadrupole couplings of various elements lay typically 10% from the measured ones, and within 25% four times in five, though small ones can be far off."}, "notes": ["The gradients are for atoms at rest. Vzz is the tensor's principal value of largest size. A coupling is the size of eQVzz/h, for the isotope's tabulated quadrupole moment Q (Stone, IAEA, INDC(NDS)-0833, 2021). A site's number counts its element's sites in the structure's order.", "Spin–orbit coupling is left out, which can move the gradients at and beside Sb. In our tests it moved some heavy elements' by next to nothing, and Bi's in Bi₂Se₃ by over half."], "caution": "Some of these results are doubtful; see the notes after them.", "structure": {"cell": {"a": 4.17, "b": 13.33, "c": 12.991}, "sites": [["Sr", "4c", 0, 0.1843, 0.25], ["Rh", "4a", 0, 0, 0], ["Rh", "8f", 0, 0.1925, 0.5693], ["Rh", "8f", 0, 0.4458, 0.1385], ["Sb", "4c", 0, 0.9064, 0.25], ["Sb", "8f", 0, 0.3795, 0.5465]], "relaxed_in": "r²SCAN", "starting_structure": "a calculated one from the Alexandria database"}, "values": {"sites": {"Sr": {"Vzz_1e21_V_per_m2": -0.72, "asymmetry": 0.91, "isotope": "87Sr", "quadrupole_coupling_size_MHz": 5.31, "highest_NQR_line_MHz": 0.823}, "Rh1": {"Vzz_1e21_V_per_m2": 5.65, "asymmetry": 0.59}, "Rh2": {"Vzz_1e21_V_per_m2": -2.23, "asymmetry": 0.12}, "Rh3": {"Vzz_1e21_V_per_m2": 7.44, "asymmetry": 0.53}, "Sb1": {"Vzz_1e21_V_per_m2": 17.1, "asymmetry": 0.72, "Vzz_axis": "along b", "isotope": "121Sb", "quadrupole_coupling_size_MHz": 225, "highest_NQR_line_MHz": 62.2}, "Sb2": {"Vzz_1e21_V_per_m2": -11.0, "asymmetry": 0.91, "Vzz_axis": "at 27° to its shortest bond (to Rh)", "isotope": "121Sb", "quadrupole_coupling_size_MHz": 144, "highest_NQR_line_MHz": 38.7}}}, "ground_state": {"method": "r²SCAN", "program": "dft", "energy_above_hull_meV_per_atom": 31, "magnetic_order": "none"}, "notes_on_the_results": {"notes": ["By Löwdin's projections, Sb1's p orbital along the axis of Vzz holds 1.09 electrons, and the two across it 1.15 each on average; Sb2's p orbital along the axis of Vzz holds 1.13 electrons, and the two across it 1.09 each on average. These counts move charge from anions to cations, so they compare only between sites with like neighbours, and to about 0.03 electron. In our tests an imbalance of under 0.2 electron followed the gradient poorly.", "At Sr, Rh1, Rh2 and Rh3, a coarser mesh of k-points may change the gradient by up to a quarter, or by 0.04 × 10²¹ V/m² where it is small.", "Where the asymmetry is near 1, Vzz's sign and axis say little."]}, "run_times": {"this_property": ["r²SCAN single point with electric field gradients, 2 runs (18 atoms): 14 s (288 k-points) and 21 s (576 k-points) on 16 vCPUs (AMD EPYC).", "r²SCAN single point (18 atoms, 288 k-points): 34 s on 16 vCPUs (Intel Xeon).", "Together these used 18 vCPU-minutes."]}}